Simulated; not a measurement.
{"formula": "Ag2HgSiTe3Se", "space_group": "Cm", "property": "band gap", "method": {"name": "HSE06, without phonons or spin–orbit coupling, but for the values that name the coupling", "program": "dft", "known_error": "In our tests on 80 compounds of Cu or Ag, HSE06 missed the measured gap by 0.35 eV on average, and was usually too narrow."}, "notes": ["The change that spin–orbit coupling makes to the gap is from HSE06 made self-consistent with it."], "caution": "The crystal's structure or ground state is in some doubt; see the notes after the results.", "structure": {"cell": {"a": 8.889, "b": 8.701, "c": 7.447, "beta": 125.55}, "sites": [["Ag", "4b", 0, 0.2259, 0], ["Hg", "2a", 0.4059, 0, 0.4877], ["Si", "2a", 0.9628, 0, 0.532], ["Te", "2a", 0.3158, 0, 0.7897], ["Te", "4b", 0.3719, 0.2748, 0.27], ["Se", "2a", 0.8376, 0, 0.7218]], "relaxed_in": "r²SCAN+rVV10", "starting_structure": "a calculated one from the Open Quantum Materials Database"}, "values": {"band_gap_eV": 0.93, "gap_type": "direct", "valence_top_at": "Γ", "conduction_bottom_at": "Γ", "least_direct_gap_eV": 0.93, "band_gap_with_spin_orbit_eV": 0.8, "least_direct_gap_with_spin_orbit_eV": 0.8}, "ground_state": {"method": "r²SCAN+rVV10", "program": "dft", "energy_above_hull_meV_per_atom": 45, "band_gap_eV": 0.51, "band_gap_with_spin_orbit_eV": 0.42, "magnetic_order": "none"}, "notes_on_the_results": {"notes": ["The coupling changes the ground state's gap, and its direct gaps on average, by so little that the bands are taken not to be inverted by it.", "The remaining notes are on the crystal's structure and ground state.", "The crystal's relaxation moved far from the starting structure."]}, "run_times": {"this_property": ["HSE06 single point with band energies, 3 runs (8 atoms): from 34 s (75 k-points, bands at 3 k-points) to 86 s (45 k-points, bands at 3 k-points) on 16 vCPUs, summing to 2.8 min.", "HSE06 single point, 3 runs (8 atoms): from 51 s (32 k-points) to 1.8 min (75 k-points) on 16 vCPUs, summing to 3.8 min.", "HSE06+SOC single point (8 atoms, 45 k-points): 4.3 min on 16 vCPUs (Intel Xeon).", "Together these used 2.9 vCPU-hours."]}}